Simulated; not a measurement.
{"formula": "Hf", "space_group": "P6_3/mmc", "property": "shifts of the vibrations at Γ with pressure", "method": {"name": "harmonic modes at Γ, from force constants by perturbation theory in r²SCAN, in cells with 2% less and more volume, with the shape and atoms relaxed", "program": "The DFT code, with our own scripts for the modes and their slopes", "known_error": "In our only test on a metal, Sb, the slope was nearly twice the measured one, while in 14 insulators without moments, half of 62 measured slopes, all under 10 cm⁻¹ per GPa, were met within 0.4."}, "notes": ["A Grüneisen parameter is −d ln ν/d ln V, and a slope is that times the frequency over the bulk modulus, both at zero pressure and 0 K.", "Under 50 cm⁻¹ neither a Grüneisen parameter nor a slope counts as a value, since a small error in the forces can change them much.", "In our tests, two codes' Grüneisen parameters differed by up to 0.15 for lines above 170 cm⁻¹, and mostly by up to 0.4 for those from 90 to 150, and none under 90 was compared. For a line near 90 cm⁻¹ that pressure softens fast, they were −5.9 and −4.4.", "In our tests on 20 non-magnetic metals in r²SCAN, 1.5 times the k-points along each axis changed the highest line's Grüneisen parameter by 3% or less in 18, and by 10 and 14% in the other two.", "The k-points can move a metal's low modes far: in our tests a denser mesh raised one by half in one metal, and made a large imaginary one real in another.", "The values leave out spin–orbit coupling.", "The remaining notes are on the crystal's structure and ground state.", "A crystal with this formula and space group has been made, but this one began from another, predicted structure, and needn't have the same arrangement of atoms."], "caution": "Some of these results are doubtful; see the notes after them.", "structure": {"cell": {"a": 3.184, "c": 15.374}, "sites": [["Hf", "2b", 0, 0, 0.25], ["Hf", "4f", "1/3", "2/3", 0.083]], "relaxed_in": "r²SCAN", "starting_structure": "a calculated one from the Alexandria database"}, "values": {"highest_mode_slope_cm-1_per_GPa": 1.8, "highest_mode_gruneisen_parameter": 1.7, "least_gruneisen_parameter_of_modes_from_50_cm-1": -0.6, "modes": [{"frequency_cm-1": 36, "symmetry": "E2u", "allowed_in": "neither Raman nor infrared", "gruneisen_parameter": null, "slope_cm-1_per_GPa": null}, {"frequency_cm-1": 38, "symmetry": "E2g", "allowed_in": "Raman", "gruneisen_parameter": null, "slope_cm-1_per_GPa": null}, {"frequency_cm-1": 63, "symmetry": "E1g", "allowed_in": "Raman", "gruneisen_parameter": -0.5, "slope_cm-1_per_GPa": -0.3}, {"frequency_cm-1": 64, "symmetry": "E1u", "allowed_in": "infrared", "gruneisen_parameter": -0.3, "slope_cm-1_per_GPa": -0.2}, {"frequency_cm-1": 69, "symmetry": "E2g", "allowed_in": "Raman", "gruneisen_parameter": -0.6, "slope_cm-1_per_GPa": -0.4}, {"frequency_cm-1": 75, "symmetry": "B2u", "allowed_in": "neither Raman nor infrared", "gruneisen_parameter": 1.5, "slope_cm-1_per_GPa": 1.1}, {"frequency_cm-1": 77, "symmetry": "B1g", "allowed_in": "neither Raman nor infrared", "gruneisen_parameter": 4.1, "slope_cm-1_per_GPa": 3.0}, {"frequency_cm-1": 81, "symmetry": "B1g", "allowed_in": "neither Raman nor infrared", "gruneisen_parameter": 3.1, "slope_cm-1_per_GPa": 2.4}, {"frequency_cm-1": 106, "symmetry": "A2u", "allowed_in": "infrared", "gruneisen_parameter": 1.8, "slope_cm-1_per_GPa": 1.8}, {"frequency_cm-1": 112, "symmetry": "A1g", "allowed_in": "Raman", "gruneisen_parameter": 1.7, "slope_cm-1_per_GPa": 1.8}], "bulk_modulus_GPa": 106, "percent_change_of_axes_for_1_percent_of_volume": {"a": 0.33, "c": 0.35}}, "measured": ["Measured on Hf (phase not stated): bulk modulus 109 GPa (measurement temperature between 1 and 300 K).", "Measured on Hf (hcp (alpha), P63/mmc): bulk modulus 116.7 GPa (300 K, high-pressure XRD).", "Measured on Hf (hexagonal, P63/mmc): bulk modulus 110 GPa."], "ground_state": {"method": "r²SCAN", "program": "dft", "energy_above_hull_meV_per_atom": 65, "magnetic_order": "none"}, "notes_on_the_results": {"notes": ["If it's really a metal, free electrons largely hide the infrared lines.", "A separate calculation of its harmonic spectrum, by frozen waves, found no imaginary mode at its own wavevectors.", "The remaining notes are on the crystal's structure and ground state.", "Another structure of this formula, a measured one (COD 1539076) in space group P6_3/mmc too but with its atoms arranged differently, lies 65 meV per atom below the crystal."]}, "run_times": {"this_property": ["r²SCAN relaxation in a fixed cell, 5 runs (6 atoms, 1,024 k-points): from 8 s to 28 s (both of those: 3 steps) on 16 vCPUs, summing to 76 s.", "r²SCAN DFPT Γ-point phonons with their ground state, 3 runs (6 atoms, 1,024 k-points): 6.6 to 11 min each on 16 vCPUs (Intel Xeon), summing to 25 min.", "Together these used 7.1 vCPU-hours."]}}